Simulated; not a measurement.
{"series": "Capture at the (0/-1) level of defects on a site of Si in silicon", "what_changes": "the atom that is put in", "about": "These values are gathered from the members' own records, and the series may have further members that aren't given here. A pair of members is compared in the methods that have both. The methods disagree on it if two put it in opposite orders, each by more than any stated margin, and it's otherwise too close to tell if one is within that margin. Signs are counted likewise. A percentage is null where the mean size is within the margin. Agreement between methods doesn't show that they're right.", "quantities": [{"quantity": "the level above the valence band, in eV", "methods_and_checks": ["DFT, in supercells of 120 to 224 sites, with the screened hybrid HSE06, r²SCAN with 1/ε∞ of exact exchange (DD-r²SCAN), the middle-range hybrid HISS and plain r²SCAN. Each has its own band edges and its own curves, along the line between the two charges' minima. A small v is a vacancy. HSE06's levels passed their lab check, missing 55 measured ones, mostly in Si, Ge and GaN, by 0.13 eV on average (10% of the gap), while HISS's and r²SCAN's failed it. HSE06's differences within a host missed by 0.14 eV, nearly their own mean size, its only three in oxides were about 0.4 eV too shallow, and no gate oxide or silicon nitride was checked."], "members": [{"member": "v_Si", "note": "Its own record has further notes."}, {"member": "Be_Si", "note": "Its own record has further notes.", "HSE06": 0.08}, {"member": "N_Si"}, {"member": "O_Si", "note": "Its own record has further notes. In O_Si(0), O has left its site. In O_Si(-1), O has left its site.", "HSE06": 0.88, "HISS": 1.02}, {"member": "Mg_Si", "note": "Its own record has further notes."}, {"member": "Sc_Si", "note": "Its own record has further notes.", "HSE06": 0.36}, {"member": "Ti_Si", "note": "It's outside the gap in r²SCAN.", "HSE06": 0.95}, {"member": "V_Si", "note": "Its own record has further notes."}, {"member": "Cr_Si", "note": "Its own record has further notes. It's outside the gap in r²SCAN.", "HSE06": 0.88, "HISS": 1.04}, {"member": "Mn_Si", "note": "Its own record has further notes.", "HISS": 0.76}, {"member": "Fe_Si", "note": "Its own record has further notes."}, {"member": "Co_Si", "note": "Its own record has further notes.", "HSE06": 0.55, "HISS": 0.67}, {"member": "Ni_Si", "note": "Its own record has further notes."}, {"member": "Cu_Si", "note": "Its own record has further notes.", "HISS": 0.69}, {"member": "Zn_Si", "note": "Its own record has further notes.", "HSE06": 0.3}, {"member": "Y_Si", "note": "Its own record has further notes."}, {"member": "Nb_Si", "HISS": 0.85}, {"member": "Mo_Si", "note": "It's outside the gap in HISS and r²SCAN.", "HSE06": 1.11}, {"member": "Tc_Si", "HISS": 0.78}, {"member": "Rh_Si", "note": "Its own record has further notes.", "HSE06": 0.88}, {"member": "Pd_Si", "note": "Its own record has further notes.", "HSE06": 0.88, "HISS": 1.04}, {"member": "Ag_Si", "note": "Its own record has further notes.", "HSE06": 0.66, "HISS": 0.84}, {"member": "Cd_Si", "note": "Its own record has further notes."}, {"member": "In_Si", "note": "Its own record has further notes.", "HISS": 0.21}, {"member": "Ta_Si", "HISS": 1.02}, {"member": "W_Si", "note": "It's outside the gap in r²SCAN.", "HISS": 1.42}, {"member": "Re_Si", "HISS": 0.76}, {"member": "Ir_Si", "note": "It's outside the gap in r²SCAN.", "HISS": 1.12}, {"member": "Pt_Si", "note": "Its own record has further notes.", "HSE06": 0.89, "HISS": 1.03}, {"member": "Au_Si", "note": "Its own record has further notes."}, {"member": "Tl_Si", "HISS": 0.3}]}, {"quantity": "the mean of the two charges' relaxation energies, in eV", "methods_and_checks": ["DFT, in supercells of 120 to 224 sites, with the screened hybrid HSE06, r²SCAN with 1/ε∞ of exact exchange (DD-r²SCAN), the middle-range hybrid HISS and plain r²SCAN. Each has its own band edges and its own curves, along the line between the two charges' minima. A small v is a vacancy. These missed their lab check: 20 in HSE06, mostly in GaN, were too large by 0.17 eV on average (53% of their mean), as an offset and not a factor, though changes within a host were good to 28%."], "members": [{"member": "v_Si", "note": "Its own record has further notes.", "HSE06": 0.2}, {"member": "Be_Si", "note": "Its own record has further notes.", "HSE06": 0.02}, {"member": "N_Si"}, {"member": "O_Si", "note": "Its own record has further notes. In O_Si(0), O has left its site. In O_Si(-1), O has left its site.", "HSE06": 0.16, "HISS": 0.18}, {"member": "Mg_Si", "note": "Its own record has further notes."}, {"member": "Sc_Si", "note": "Its own record has further notes. HSE06's, DD-r²SCAN's and r²SCAN's rest on an extended curve."}, {"member": "Ti_Si", "HSE06": 0.03, "HISS": 0.04}, {"member": "V_Si", "note": "Its own record has further notes.", "HSE06": 0.04, "HISS": 0.04}, {"member": "Cr_Si", "note": "Its own record has further notes.", "HSE06": 0.15, "HISS": 0.15}, {"member": "Mn_Si", "note": "Its own record has further notes."}, {"member": "Fe_Si", "note": "Its own record has further notes.", "HSE06": 0.08, "HISS": 0.08}, {"member": "Co_Si", "note": "Its own record has further notes."}, {"member": "Ni_Si", "note": "Its own record has further notes."}, {"member": "Cu_Si", "note": "Its own record has further notes.", "HISS": 0.35}, {"member": "Zn_Si", "note": "Its own record has further notes. HSE06's and DD-r²SCAN's rest on an extended curve.", "HISS": 0.18}, {"member": "Y_Si", "note": "Its own record has further notes."}, {"member": "Nb_Si", "HSE06": 0.03, "HISS": 0.03}, {"member": "Mo_Si", "HSE06": 0.06, "HISS": 0.06}, {"member": "Tc_Si", "HSE06": 0.07, "HISS": 0.07}, {"member": "Rh_Si", "note": "Its own record has further notes.", "HISS": 0.2}, {"member": "Pd_Si", "note": "Its own record has further notes.", "HSE06": 0.15}, {"member": "Ag_Si", "note": "Its own record has further notes. In HSE06 and DD-r²SCAN Ag_Si(-1) changes its electronic state on the way to the conduction band, probably as its remaining hole hops to the carrier's atom."}, {"member": "Cd_Si", "note": "Its own record has further notes.", "HISS": 0.16}, {"member": "In_Si", "note": "Its own record has further notes. HSE06's and HISS's rest on an extended curve.", "HSE06": 0.04, "HISS": 0.16}, {"member": "Ta_Si", "HSE06": 0.03, "HISS": 0.03}, {"member": "W_Si", "HSE06": 0.05, "HISS": 0.06}, {"member": "Re_Si", "HSE06": 0.06, "HISS": 0.06}, {"member": "Ir_Si", "HSE06": 0.15}, {"member": "Pt_Si", "note": "Its own record has further notes.", "HISS": 0.15}, {"member": "Au_Si", "note": "Its own record has further notes.", "HSE06": 0.13, "HISS": 0.15}, {"member": "Tl_Si", "note": "HSE06's, DD-r²SCAN's and HISS's rest on an extended curve."}]}, {"quantity": "the classical barrier to capturing an electron, in eV, where the level is in the gap and the curves give one under 2.5", "methods_and_checks": ["DFT, in supercells of 120 to 224 sites, with the screened hybrid HSE06, r²SCAN with 1/ε∞ of exact exchange (DD-r²SCAN), the middle-range hybrid HISS and plain r²SCAN. Each has its own band edges and its own curves, along the line between the two charges' minima. A small v is a vacancy. These missed their lab check: half of 16 in HSE06 were 0.12 to 2.3 eV where the measured activation energy is under 0.09, so a high one doesn't show that the real capture is slow."], "members": [{"member": "v_Si", "note": "Its own record has further notes. HSE06's, DD-r²SCAN's, HISS's and r²SCAN's rest on an extended curve.", "HSE06": 0.02, "HISS": 0.04}, {"member": "Be_Si", "note": "Its own record has further notes. HSE06's is over 2.5."}, {"member": "N_Si", "HSE06": 0.0, "HISS": 0.0}, {"member": "O_Si", "note": "Its own record has further notes. In O_Si(0), O has left its site. In O_Si(-1), O has left its site. HSE06's and r²SCAN's rest on an extended curve.", "HSE06": 0.01, "HISS": 0.04}, {"member": "Mg_Si", "note": "Its own record has further notes. HSE06's is 0.4 to 0.8, by where the extension begins. In HSE06 the range of the electron's barrier includes an extension from a point at which two orbitals seem to mix, which tends to be too high."}, {"member": "Sc_Si", "note": "Its own record has further notes. HSE06's is not found, as the level stops moving."}, {"member": "Ti_Si", "note": "HSE06's, DD-r²SCAN's and HISS's rest on an extended curve."}, {"member": "V_Si", "note": "Its own record has further notes. HSE06's is over 2.5."}, {"member": "Cr_Si", "note": "Its own record has further notes. HSE06's, DD-r²SCAN's and HISS's rest on an extended curve.", "HSE06": 0.03}, {"member": "Mn_Si", "note": "Its own record has further notes. HSE06's, DD-r²SCAN's, HISS's and r²SCAN's rest on an extended curve."}, {"member": "Fe_Si", "note": "Its own record has further notes."}, {"member": "Co_Si", "note": "Its own record has further notes. HSE06's, DD-r²SCAN's, HISS's and r²SCAN's rest on an extended curve."}, {"member": "Ni_Si", "note": "Its own record has further notes. HSE06's, DD-r²SCAN's and r²SCAN's rest on an extended curve."}, {"member": "Cu_Si", "note": "Its own record has further notes. HSE06's and HISS's rest on an extended curve.", "HISS": 0.03}, {"member": "Zn_Si", "note": "Its own record has further notes. HSE06's, DD-r²SCAN's, HISS's and r²SCAN's rest on an extended curve."}, {"member": "Y_Si", "note": "Its own record has further notes. HSE06's is 0.4 to 0.8, by where the extension begins. DD-r²SCAN's and r²SCAN's rest on an extended curve. In HSE06 the range of the electron's barrier includes an extension from a point at which two orbitals seem to mix, which tends to be too high."}, {"member": "Nb_Si"}, {"member": "Mo_Si", "HSE06": 0.01}, {"member": "Tc_Si"}, {"member": "Rh_Si", "note": "Its own record has further notes. HSE06's, DD-r²SCAN's and HISS's rest on an extended curve.", "HSE06": 0.01, "HISS": 0.03}, {"member": "Pd_Si", "note": "Its own record has further notes. HSE06's, DD-r²SCAN's, HISS's and r²SCAN's rest on an extended curve.", "HSE06": 0.02}, {"member": "Ag_Si", "note": "Its own record has further notes. HSE06's is 0.2 to 0.6, by whether the extension is straight or follows the carrier's eigenvalue, whose 0.6 is usually the nearer. In HSE06 Ag_Si(-1) changes its electronic state on the way to the conduction band, probably as its remaining hole hops to the carrier's atom."}, {"member": "Cd_Si", "note": "Its own record has further notes. HSE06's is 0.5 to 0.8, by where the extension begins. HISS's rests on an extended curve. In HSE06 the range of the electron's barrier includes an extension from a point at which two orbitals seem to mix, which tends to be too high."}, {"member": "In_Si", "note": "Its own record has further notes. HSE06's is 1.9 to over 2.5, by where the extension begins."}, {"member": "Ta_Si"}, {"member": "W_Si", "HSE06": 0.0, "HISS": 0.01}, {"member": "Re_Si"}, {"member": "Ir_Si", "note": "HSE06's, DD-r²SCAN's and HISS's rest on an extended curve.", "HSE06": 0.0, "HISS": 0.02}, {"member": "Pt_Si", "note": "Its own record has further notes. HSE06's, DD-r²SCAN's, HISS's and r²SCAN's rest on an extended curve.", "HSE06": 0.02}, {"member": "Au_Si", "note": "Its own record has further notes. HSE06's is not found, as too few points count. DD-r²SCAN's and HISS's rest on an extended curve."}, {"member": "Tl_Si", "note": "HSE06's and DD-r²SCAN's rest on an extended curve."}]}, {"quantity": "the classical barrier to capturing a hole, in eV, where the level is in the gap and the curves give one under 2.5", "methods_and_checks": ["DFT, in supercells of 120 to 224 sites, with the screened hybrid HSE06, r²SCAN with 1/ε∞ of exact exchange (DD-r²SCAN), the middle-range hybrid HISS and plain r²SCAN. Each has its own band edges and its own curves, along the line between the two charges' minima. A small v is a vacancy. These missed their lab check: half of 16 in HSE06 were 0.12 to 2.3 eV where the measured activation energy is under 0.09, so a high one doesn't show that the real capture is slow."], "members": [{"member": "v_Si", "note": "Its own record has further notes. HSE06's is 0.8 to 1.7, by where the extension begins."}, {"member": "Be_Si", "note": "Its own record has further notes. HSE06's is not found, as the level stops moving."}, {"member": "N_Si", "note": "HSE06's, DD-r²SCAN's, HISS's and r²SCAN's rest on an extended curve."}, {"member": "O_Si", "note": "Its own record has further notes. In O_Si(0), O has left its site. In O_Si(-1), O has left its site. HSE06's is over 2.5. r²SCAN's rests on an extended curve."}, {"member": "Mg_Si", "note": "Its own record has further notes. HSE06's, DD-r²SCAN's, HISS's and r²SCAN's rest on an extended curve."}, {"member": "Sc_Si", "note": "Its own record has further notes. HSE06's, DD-r²SCAN's, HISS's and r²SCAN's rest on an extended curve.", "HSE06": 0.02, "HISS": 0.06}, {"member": "Ti_Si", "note": "HSE06's is over 2.5."}, {"member": "V_Si", "note": "Its own record has further notes."}, {"member": "Cr_Si", "note": "Its own record has further notes. HSE06's is 1.0 to over 2.5, by where the extension begins. In HSE06 the range of the hole's barrier includes an extension from a point at which two orbitals seem to mix, which tends to be too high."}, {"member": "Mn_Si", "note": "Its own record has further notes. HSE06's, DD-r²SCAN's and HISS's rest on an extended curve."}, {"member": "Fe_Si", "note": "Its own record has further notes. HSE06's, DD-r²SCAN's and HISS's rest on an extended curve."}, {"member": "Co_Si", "note": "Its own record has further notes. HSE06's, DD-r²SCAN's and HISS's rest on an extended curve."}, {"member": "Ni_Si", "note": "Its own record has further notes. HSE06's is not found, as the level stops moving."}, {"member": "Cu_Si", "note": "Its own record has further notes. HSE06's and DD-r²SCAN's rest on an extended curve."}, {"member": "Zn_Si", "note": "Its own record has further notes. HSE06's, DD-r²SCAN's, HISS's and r²SCAN's rest on an extended curve."}, {"member": "Y_Si", "note": "Its own record has further notes. HSE06's is 0.7 to 1.8, by where the extension begins. r²SCAN's rests on an extended curve."}, {"member": "Nb_Si", "note": "HSE06's is over 2.5. r²SCAN's rests on an extended curve."}, {"member": "Mo_Si", "note": "HSE06's is over 2.5."}, {"member": "Tc_Si", "note": "HSE06's, DD-r²SCAN's and HISS's rest on an extended curve."}, {"member": "Rh_Si", "note": "Its own record has further notes. HSE06's is 0.8 to over 2.5, by where the extension begins. r²SCAN's rests on an extended curve. In HSE06 the range of the hole's barrier includes an extension from a point at which two orbitals seem to mix, which tends to be too high."}, {"member": "Pd_Si", "note": "Its own record has further notes. HSE06's is not found, as the level stops moving."}, {"member": "Ag_Si", "note": "Its own record has further notes. HSE06's is not found, as the level stops moving."}, {"member": "Cd_Si", "note": "Its own record has further notes. HSE06's, DD-r²SCAN's, HISS's and r²SCAN's rest on an extended curve."}, {"member": "In_Si", "note": "Its own record has further notes. HSE06's, DD-r²SCAN's and HISS's rest on an extended curve.", "HSE06": 0.08, "HISS": 0.01}, {"member": "Ta_Si", "note": "HSE06's is over 2.5. r²SCAN's rests on an extended curve."}, {"member": "W_Si", "note": "HSE06's is over 2.5."}, {"member": "Re_Si", "note": "HSE06's, DD-r²SCAN's, HISS's and r²SCAN's rest on an extended curve."}, {"member": "Ir_Si", "note": "HSE06's is not found, as too few points count."}, {"member": "Pt_Si", "note": "Its own record has further notes. HSE06's is not found, as the level stops moving."}, {"member": "Au_Si", "note": "Its own record has further notes. HSE06's is 0.4 to 0.8, by where the extension begins. DD-r²SCAN's and HISS's rest on an extended curve. In HSE06 the range of the hole's barrier includes an extension from a point at which two orbitals seem to mix, which tends to be too high."}, {"member": "Tl_Si", "note": "HSE06's, DD-r²SCAN's and HISS's rest on an extended curve.", "HISS": 0.05}]}]}